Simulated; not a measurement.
{"formula": "MnIn6Cl8", "space_group": "R-3", "property": "magnetic ground state among collinear orders", "method": {"name": "r²SCAN+U+rVV10 (U = 1.7 eV on Mn)", "program": "dft", "known_error": "On oxides and halides with a U in our tests, it told rightly whether a magnet has a net moment or is an antiferromagnet in 158 of 184, missed measured ordered moments by 0.3 μB on average, and gave an order to 10 of 11 that really have none. Its competing phases and elements may have used any of our builds. Put on one zero, their energies agreed within 0.13 meV per atom in nine of ten, but about one magnetic run in fifty ended in another state."}, "notes": ["The moments are spins alone, and a site's is that within a sphere whose radius is about 0.4 of its atom's shortest bond.", "In our tests on five chlorides and bromides, the gap in r²SCAN with a U was up to 1.5 eV too narrow."], "caution": "Some of these results are doubtful; see the notes after them.", "structure": {"cell": {"a": 9.311, "c": 17.229}, "sites": [["Mn", "3a", 0, 0, 0], ["In", "18f", 0.0103, 0.4039, 0.9124], ["Cl", "6c", 0, 0, 0.2769], ["Cl", "18f", 0.0352, 0.7959, 0.9175]], "relaxed_in": "r²SCAN+U+rVV10 (U = 1.7 eV on Mn)", "starting_structure": "a calculated one from the Alexandria database"}, "values": {"magnetic_order": "antiferromagnetic", "kind_of_order_is_decided_in_this_method": true, "net_moment_μB_per_formula_unit": 0.0, "site_moments_μB": {"Mn": [4.47, -4.47]}, "list_of_orders": [{"order": "the ground state's order (spins opposed in all of the Mn–Mn pairs at 7.87 Å)", "energy_meV_per_magnetic_atom": -0.5}, {"order": "spins opposed in 2/3 of the Mn–Mn pairs at 7.87 Å", "energy_meV_per_magnetic_atom": -0.4}, {"order": "spins opposed in 1/3 of the Mn–Mn pairs at 7.87 Å", "energy_meV_per_magnetic_atom": -0.2}, {"order": "parallel spins", "energy_meV_per_magnetic_atom": 0}]}, "ground_state": {"method": "r²SCAN+U+rVV10", "program": "dft", "energy_above_hull_meV_per_atom": 28}, "notes_on_the_results": {"notes": ["By their coarse meshes of k-points, the list's energies can be several meV off.", "The crystal's relaxation moved far from the starting structure.", "Spins are opposed in all of the Mn–Mn pairs at 7.87 Å and in none at 9.31 Å. The spins form alternating (001) layers, 5.7 Å apart. With its spins parallel, the net moment is 5.00 μB per formula unit, which counts the spin outside the spheres too. The spins lie 7.9 Å or more apart and hardly couple, so they would be paramagnetic at all but the lowest temperatures.", "This is the lowest state found from four collinear starts. The list's distances and energies, per Mn, are from rougher runs with fewer k-points, on the structure relaxed from parallel spins. With the full k-points, and relaxed only where that promised a gain, this state lies 0.5 meV per Mn below parallel spins. Relaxing this order promised next to no gain, so its structure is the one to which the parallel start relaxed."]}}